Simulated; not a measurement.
{"formula": "SrRh2P2", "space_group": "P3_221", "property": "electric field gradients and quadrupole couplings", "method": {"name": "r²SCAN", "program": "our DFT code", "known_error": "In our tests on 74 crystals, 83 quadrupole couplings of various elements lay typically 10% from the measured ones, and within 25% four times in five, though small ones can be far off."}, "notes": ["The gradients are for atoms at rest. Vzz is the tensor's principal value of largest size. A coupling is the size of eQVzz/h, for the isotope's tabulated quadrupole moment Q (Stone, IAEA, INDC(NDS)-0833, 2021). A site's number counts its element's sites in the structure's order."], "caution": "Some of these results are doubtful; see the notes after them.", "values": {"sites": {"Sr": {"Vzz_1e21_V_per_m2": -3.58, "asymmetry": 0.93, "Vzz_axis": "at right angles to c (towards a neighbouring Rh)", "isotope": "87Sr", "quadrupole_coupling_size_MHz": 26.4, "highest_NQR_line_MHz": 4.08}, "Rh1": {"Vzz_1e21_V_per_m2": 7.62, "asymmetry": 0.29}, "Rh2": {"Vzz_1e21_V_per_m2": -4.94, "asymmetry": 0.96}, "P": {"Vzz_1e21_V_per_m2": -2.26, "asymmetry": 0.45}}}, "structure": {"cell": {"a": 6.732, "c": 7.057}, "sites": [["Sr", "3a", 0.4005, 0, "2/3"], ["Rh", "3a", 0.8722, 0, "2/3"], ["Rh", "3b", 0.4838, 0, "1/6"], ["P", "6c", 0.1195, 0.7817, 0.0415]], "relaxed_in": "r²SCAN", "starting_structure": "a calculated one from the Open Quantum Materials Database"}, "ground_state": {"method": "r²SCAN", "program": "our DFT code", "energy_above_hull_meV_per_atom": 0, "magnetic_order": "none"}, "notes_on_the_results": {"notes": ["Where the asymmetry is near 1, Vzz's sign and axis say little.", "The remaining notes are on the crystal's structure and ground state.", "An estimate puts this formula's other structure higher. It rests on a stored DFT result in ABINIT's r²SCAN, shifted by a fit to the scale of our DFT code's r²SCAN. Only the shift depends on a structure that a learned potential relaxed.", "In r²SCAN, a gap as narrow as this crystal's is often half the real one, or less."]}, "run_times": {"this_property": ["Our DFT code, r²SCAN single point with electric field gradients (15 atoms, 144 k-points): 36 s on 4 vCPUs (Intel Xeon)."]}}